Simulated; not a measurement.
{"formula": "Ca2LaAg2Al7", "space_group": "R-3m", "property": "surface energy and work function", "of": {"face": "(0 0 0 1)", "termination": "half a plane of Al, with Ca at 0.64 Å beneath it as cut"}, "method": {"name": "r²SCAN on a slab", "program": "dft", "known_error": "In our r²SCAN tests, work functions were 0.2 eV too low on average and up to 0.7 (37 faces of 16 crystals), and five elements' mean surface energies within 21% of measurement; compounds' are untested."}, "notes": ["The surface stress is rough: in our test on one face of a metal, it went from 0.8 to 1.9 N/m with the mesh and the thickness.", "The cut leaves half of one plane on each side, and a face that ends in a whole plane can have very different values.", "The cut breaks 32.7 Ca–Al (3.31 to 3.32 Å), 10.9 Al–Al (2.80 Å) and 10.9 Ca–Ca (3.50 Å) bonds per nm², for the two new faces together.", "The slab is bare and stoichiometric. A learned potential (PET-OMat) chose its cut and starting positions, from which r²SCAN relaxed it. A reconstruction may have been missed, and no other thickness was tried."], "values": {"surface_energy_J_per_m2": 1.01, "work_function_eV": 2.94, "tensile_surface_stress_averaged_over_directions_N_per_m": 1.4, "outer_atoms_move_out_from_slab_middle_A": {"Al": -0.16}}, "structure": {"cell": {"a": 5.635, "c": 26.812}, "sites": [["Ca", "6c", 0, 0, 0.1428], ["La", "3a", 0, 0, 0], ["Ag", "6c", 0, 0, 0.3358], ["Al", "3b", 0, 0, 0.5], ["Al", "18h", 0.1635, 0.8365, 0.2508]], "relaxed_in": "r²SCAN", "starting_structure": "a calculated one from the Open Quantum Materials Database", "slab": {"atoms": 48, "thickness_A": 17.9, "surface_cell": {"a": 5.64, "b": 9.76, "gamma": 90.0}}}, "ground_state": {"method": "r²SCAN", "program": "dft", "energy_above_hull_meV_per_atom": 7, "magnetic_order": "none"}, "notes_on_the_results": {"notes": ["Another cut of this face gives 1.07 J/m², as the mean of its two sides."]}, "run_times": {"this_property": ["The learned potential PET-OMat, first guess at the structure, which DFT may not use (12 atoms): 13 s on 4 vCPUs (AMD EPYC).", "The learned potential PET-OMat, screening and relaxations of candidate slabs, 3 runs (at most 112 atoms): from 46 s (1 face) to 2.6 min (12 faces) on 16 vCPUs, summing to 4.3 min.", "r²SCAN relaxation in a fixed cell, 5 runs (cell with vacuum): from 20 s (24 atoms, 49 k-points, 4 steps) to 2.9 min (72 atoms, 16 k-points, 5 steps) on 16 vCPUs, summing to 6.1 min.", "r²SCAN single point, 10 runs: from 16 s (12 atoms, 800 k-points) to 70 s (72 atoms, 30 k-points, cell with vacuum) on 16 vCPUs (AMD EPYC), summing to 6.5 min.", "Together these used 4.5 vCPU-hours.", "These runs were for 5 cuts of its faces together."]}}